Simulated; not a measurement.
{"formula": "SrCa2Ni", "space_group": "Cmcm", "property": "plasma frequency and Fermi velocity", "method": {"name": "r²SCAN+rVV10", "program": "The DFT code and BoltzTraP2 26.3.1", "known_error": "In our tests on 28 metals, its plasma frequencies missed the measured ones by 13% in the median and were mostly too high, most of all in the magnets Fe and FeSn, at 1.7 and 2.6 times the measured."}, "notes": ["BoltzTraP2 interpolated the bands from 1020 irreducible k-points. The sums over the Fermi surface are at 300 K, without spin–orbit coupling. The plasma frequency is Drude's, unscreened. All electrons are taken to have one mean free path λ, which isn't calculated. Correlations that make electrons heavier are left out."], "values": {"plasma_frequency_eV": 2.38, "rms_fermi_velocity_1e5_m_per_s": 3.62, "resistivity_times_mean_free_path_1e-16_ohm_m2": 33.4, "lowest_plasma_frequency_eV": 2.01, "highest_plasma_frequency_eV": 2.78, "resistivity_times_mean_free_path_along_best_axis_1e-16_ohm_m2": 24.8, "resistivity_times_mean_free_path_along_worst_axis_1e-16_ohm_m2": 44.6}, "structure": {"cell": {"a": 4.066, "b": 13.18, "c": 9.671}, "sites": [["Sr", "4c", 0, 0.0799, 0.25], ["Ca", "8f", 0, 0.3468, 0.0709], ["Ni", "4c", 0, 0.7505, 0.25]], "relaxed_in": "r²SCAN+rVV10", "starting_structure": "a calculated one from the Alexandria database"}, "ground_state": {"method": "r²SCAN+rVV10", "program": "dft", "energy_above_hull_meV_per_atom": 88, "magnetic_order": "none"}, "notes_on_the_results": {"notes": ["The plasma frequency is 2.78 eV along b, 2.29 along a and 2.01 along c, with a root mean square of 2.38. On their own k-mesh, these sums have 0.54 states per eV and atom at the Fermi level.", "The resistivity times λ is 24.8 × 10⁻¹⁶ Ω m² along b, 36.8 along a and 44.6 along c, with a harmonic mean of 33.4.", "The remaining notes are on the crystal's structure and ground state.", "Another structure of this formula, one from Alexandria in space group C2/m, lies 34 meV per atom below the crystal."]}, "run_times": {"this_property": ["r²SCAN+rVV10 single point with band energies, 7 runs (8 atoms, 160 k-points): from 7 s (bands at 168 k-points) to 26 s (bands at 1,020 k-points) on 16 vCPUs, summing to 95 s.", "BoltzTraP2, band interpolation and Boltzmann transport, 4 runs (8 atoms, 5 bands): from 3 s (66 irreducible k-points) to 5 s (1,020 irreducible k-points) on 4 vCPUs, summing to 14 s.", "Together these used 26 vCPU-minutes."]}}